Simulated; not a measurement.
{"material": "amorphous SrO on 4H-SiC", "family": "amorphous insulators on GaN and silicon carbide", "design": {"channel": "4H-SiC", "host": "Sr", "guest": null, "share": 0.1, "nitrogen": 0}, "what": "one periodic stack of amorphous SrO and 4H-SiC(0001), with two interfaces", "formula": "Sr47C120H24O59Si120", "method": "Quenched from the melt with the learned potential PET-MAD, and partly relaxed in r²SCAN with the channel's inner planes held. The barriers use this stack's line-up, HSE06 edges for the channel, and dielectric-dependent PBE0 edges for the vibrating glass. The channel is two mirrored halves, whose backs are capped with hydrogen and face each other across a gap.", "check_against_measurements": {"summary": "Barriers for holes were compared with 18 photoemission values from three groups, mostly of simple oxides on GaN. A change of insulator within one group's values was 0.63 eV off, against 1.03 eV for predicting no change, but among the metal oxides alone it was hardly better than predicting no change. Barriers for electrons failed the same check (1.6 eV off, no better than no change), and oxynitrides, the interface's own dipole and the other properties are unchecked.", "properties": {"barrier for holes": {"bar": "missed, with an error in a change of 0.63 eV, where 0.5 was allowed and predicting no change gives 1.03", "least_change_taken_as_resolved": "0.65 eV"}}, "failed": {"barrier for electrons": "an error in a change of 1.63 eV, against a bar of 0.50 and 1.60 for predicting no change"}}, "caveats": ["The hybrid's gaps of these glasses can miss those of real films by about 2 eV either way. Silica's is 9.9 eV against a measured 8.9 (Afanas'ev and Stesmans, 2000), and MgO's barriers on GaN are 2.3 eV for holes and 0.1 for electrons, against a measured 1.2 and 2.8 (Supardan and colleagues, 2019)."], "caution": "Some of these results are doubtful; see the notes after them.", "quench_ps": 13.8, "barriers_ev": {"electrons": -1.109, "holes": 2.097}, "r2scan_gap_at_one_k_point_ev": 0.382, "largest_force_left_ev_angstrom": 0.124, "structure_from_learned_potential": {"lattice_angstrom": [[9.228, 5.328, 0.0], [-9.228, 5.328, 0.0], [0.0, 0.0, 51.361]], "sites_fractional": [["Si", 0.9985, 0.4982, 0.5228], ["Si", 0.1571, 0.8307, 0.5329], ["Si", 0.9985, 0.0017, 0.5353], ["Si", 0.1719, 0.3416, 0.536], ["Si", 0.3264, 0.6683, 0.5346], ["Si", 0.3288, 0.1665, 0.5352], ["Si", 0.5017, 0.503, 0.5357], ["Si", 0.6621, 0.8351, 0.5358], ["Si", 0.4921, 1.0, 0.5351], ["Si", 0.6717, 0.3309, 0.5354], ["Si", 0.833, 0.6662, 0.5347], ["Si", 0.8331, 0.1656, 0.5356], ["C", 0.1638, 0.6677, 0.5196], ["C", 0.327, 0.9989, 0.5216], ["C", 0.1651, 0.1706, 0.5225], ["C", 0.3352, 0.5043, 0.5221], ["C", 0.4955, 0.834, 0.5224], ["C", 0.5019, 0.3336, 0.5232], ["C", 0.6668, 0.6688, 0.5226], ["C", 0.8311, 0.9999, 0.5223], ["C", 0.6655, 0.1641, 0.5223], ["C", 0.8313, 0.4996, 0.5207], ["C", 0.9946, 0.834, 0.5211], ["C", 0.0002, 0.3315, 0.5216], ["Si", 0.1679, 0.6683, 0.4832], ["Si", 0.3324, 0.0005, 0.485], ["Si", 0.1668, 0.1675, 0.4855], ["Si", 0.3345, 0.5007, 0.4853], ["Si", 0.4998, 0.8335, 0.4854], ["Si", 0.4999, 0.3329, 0.4857], ["Si", 0.6666, 0.6677, 0.4855], ["Si", 0.8323, 0.9993, 0.4855], ["Si", 0.6657, 0.1652, 0.4854], ["Si", 0.8313, 0.5, 0.4836], ["Si", 0.9987, 0.8343, 0.4848], ["Si", 0.0001, 0.3311, 0.484], ["C", 0.1667, 0.5, 0.4724], ["C", 0.3333, 0.8333, 0.4724], ["C", 0.1667, 1.0, 0.4724], ["C", 0.3333, 0.3333, 0.4724], ["C", 0.5, 0.6667, 0.4724], ["C", 0.5, 0.1667, 0.4724], ["C", 0.6667, 0.5, 0.4724], ["C", 0.8333, 0.8333, 0.4724], ["C", 0.6667, 1.0, 0.4724], ["C", 0.8333, 0.3333, 0.4724], ["C", 0.0, 0.6667, 0.4724], ["C", 0.0, 0.1667, 0.4724], ["Si", 0.1667, 0.5, 0.4355], ["Si", 0.3333, 0.8333, 0.4355], ["Si", 0.1667, 1.0, 0.4355], ["Si", 0.3333, 0.3333, 0.4355], ["Si", 0.5, 0.6667, 0.4355], ["Si", 0.5, 0.1667, 0.4355], ["Si", 0.6667, 0.5, 0.4355], ["Si", 0.8333, 0.8333, 0.4355], ["Si", 0.6667, 1.0, 0.4355], ["Si", 0.8333, 0.3333, 0.4355], ["Si", 0.0, 0.6667, 0.4355], ["Si", 0.0, 0.1667, 0.4355], ["C", 0.1667, 0.6667, 0.4232], ["C", 0.3333, 0.0, 0.4232], ["C", 0.1667, 0.1667, 0.4232], ["C", 0.3333, 0.5, 0.4232], ["C", 0.5, 0.8333, 0.4232], ["C", 0.5, 0.3333, 0.4232], ["C", 0.6667, 0.6667, 0.4232], ["C", 0.8333, 0.0, 0.4232], ["C", 0.6667, 0.1667, 0.4232], ["C", 0.8333, 0.5, 0.4232], ["C", 0.0, 0.8333, 0.4232], ["C", 0.0, 0.3333, 0.4232], ["Si", 0.1667, 0.6667, 0.3865], ["Si", 0.3333, 0.0, 0.3865], ["Si", 0.1667, 0.1667, 0.3865], ["Si", 0.3333, 0.5, 0.3865], ["Si", 0.5, 0.8333, 0.3865], ["Si", 0.5, 0.3333, 0.3865], ["Si", 0.6667, 0.6667, 0.3865], ["Si", 0.8333, 0.0, 0.3865], ["Si", 0.6667, 0.1667, 0.3865], ["Si", 0.8333, 0.5, 0.3865], ["Si", 0.0, 0.8333, 0.3865], ["Si", 0.0, 0.3333, 0.3865], ["C", 1.0, 0.5, 0.3743], ["C", 0.1667, 0.8333, 0.3743], ["C", 0.0, 0.0, 0.3743], ["C", 0.1667, 0.3333, 0.3743], ["C", 0.3333, 0.6667, 0.3743], ["C", 0.3333, 0.1667, 0.3743], ["C", 0.5, 0.5, 0.3743], ["C", 0.6667, 0.8333, 0.3743], ["C", 0.5, 1.0, 0.3743], ["C", 0.6667, 0.3333, 0.3743], ["C", 0.8333, 0.6667, 0.3743], ["C", 0.8333, 0.1667, 0.3743], ["Si", 1.0, 0.5, 0.3375], ["Si", 0.1667, 0.8333, 0.3375], ["Si", 0.0, 0.0, 0.3375], ["Si", 0.1667, 0.3333, 0.3375], ["Si", 0.3333, 0.6667, 0.3375], ["Si", 0.3333, 0.1667, 0.3375], ["Si", 0.5, 0.5, 0.3375], ["Si", 0.6667, 0.8333, 0.3375], ["Si", 0.5, 1.0, 0.3375], ["Si", 0.6667, 0.3333, 0.3375], ["Si", 0.8333, 0.6667, 0.3375], ["Si", 0.8333, 0.1667, 0.3375], ["C", 0.1667, 0.6667, 0.3252], ["C", 0.3333, 0.0, 0.3252], ["C", 0.1667, 0.1667, 0.3252], ["C", 0.3333, 0.5, 0.3252], ["C", 0.5, 0.8333, 0.3252], ["C", 0.5, 0.3333, 0.3252], ["C", 0.6667, 0.6667, 0.3252], ["C", 0.8333, 0.0, 0.3252], ["C", 0.6667, 0.1667, 0.3252], ["C", 0.8333, 0.5, 0.3252], ["C", 0.0, 0.8333, 0.3252], ["C", 0.0, 0.3333, 0.3252], ["H", 0.1667, 0.6667, 0.3044], ["H", 0.3333, 0.0, 0.3044], ["H", 0.1667, 0.1667, 0.3044], ["H", 0.3333, 0.5, 0.3044], ["H", 0.5, 0.8333, 0.3044], ["H", 0.5, 0.3333, 0.3044], ["H", 0.6667, 0.6667, 0.3044], ["H", 0.8333, 0.0, 0.3044], ["H", 0.6667, 0.1667, 0.3044], ["H", 0.8333, 0.5, 0.3044], ["H", 0.0, 0.8333, 0.3044], ["H", 0.0, 0.3333, 0.3044], ["Si", 0.0031, 0.5033, 0.0099], ["Si", 0.1674, 0.8312, 0.998], ["Si", 0.9976, 0.9992, 0.9989], ["Si", 0.1706, 0.3325, 0.0081], ["Si", 0.3242, 0.6536, 0.9989], ["Si", 0.3355, 0.1679, 0.9981], ["Si", 0.5076, 0.5004, 0.9982], ["Si", 0.6664, 0.8347, 0.9969], ["Si", 0.501, 0.9984, 0.9986], ["Si", 0.6704, 0.3336, 0.9984], ["Si", 0.8373, 0.6707, 0.9979], ["Si", 0.8373, 0.1749, 0.9988], ["C", 0.1699, 0.6691, 0.0135], ["C", 0.3333, 0.9997, 0.0111], ["C", 0.167, 0.1641, 0.0124], ["C", 0.3384, 0.4982, 0.0129], ["C", 0.495, 0.8264, 0.0105], ["C", 0.5031, 0.3331, 0.0114], ["C", 0.67, 0.6692, 0.0111], ["C", 0.8324, 0.0033, 0.0111], ["C", 0.6686, 0.1673, 0.0118], ["C", 0.8347, 0.5011, 0.0124], ["C", 0.0024, 0.8344, 0.0115], ["C", 0.0044, 0.3354, 0.0139], ["Si", 0.1686, 0.6692, 0.0501], ["Si", 0.3335, 0.0004, 0.0481], ["Si", 0.1671, 0.1652, 0.0497], ["Si", 0.336, 0.5009, 0.0498], ["Si", 0.4995, 0.8322, 0.0479], ["Si", 0.5007, 0.3328, 0.0483], ["Si", 0.6678, 0.6679, 0.048], ["Si", 0.8317, 0.9994, 0.0481], ["Si", 0.6659, 0.1658, 0.0484], ["Si", 0.8321, 0.5005, 0.0497], ["Si", 0.0, 0.8337, 0.0482], ["Si", 0.9997, 0.3324, 0.051], ["C", 0.1667, 0.5, 0.0612], ["C", 0.3333, 0.8333, 0.0612], ["C", 0.1667, 1.0, 0.0612], ["C", 0.3333, 0.3333, 0.0612], ["C", 0.5, 0.6667, 0.0612], ["C", 0.5, 0.1667, 0.0612], ["C", 0.6667, 0.5, 0.0612], ["C", 0.8333, 0.8333, 0.0612], ["C", 0.6667, 1.0, 0.0612], ["C", 0.8333, 0.3333, 0.0612], ["C", 0.0, 0.6667, 0.0612], ["C", 0.0, 0.1667, 0.0612], ["Si", 0.1667, 0.5, 0.098], ["Si", 0.3333, 0.8333, 0.098], ["Si", 0.1667, 1.0, 0.098], ["Si", 0.3333, 0.3333, 0.098], ["Si", 0.5, 0.6667, 0.098], ["Si", 0.5, 0.1667, 0.098], ["Si", 0.6667, 0.5, 0.098], ["Si", 0.8333, 0.8333, 0.098], ["Si", 0.6667, 1.0, 0.098], ["Si", 0.8333, 0.3333, 0.098], ["Si", 0.0, 0.6667, 0.098], ["Si", 0.0, 0.1667, 0.098], ["C", 0.1667, 0.6667, 0.1103], ["C", 0.3333, 0.0, 0.1103], ["C", 0.1667, 0.1667, 0.1103], ["C", 0.3333, 0.5, 0.1103], ["C", 0.5, 0.8333, 0.1103], ["C", 0.5, 0.3333, 0.1103], ["C", 0.6667, 0.6667, 0.1103], ["C", 0.8333, 0.0, 0.1103], ["C", 0.6667, 0.1667, 0.1103], ["C", 0.8333, 0.5, 0.1103], ["C", 0.0, 0.8333, 0.1103], ["C", 0.0, 0.3333, 0.1103], ["Si", 0.1667, 0.6667, 0.1471], ["Si", 0.3333, 0.0, 0.1471], ["Si", 0.1667, 0.1667, 0.1471], ["Si", 0.3333, 0.5, 0.1471], ["Si", 0.5, 0.8333, 0.1471], ["Si", 0.5, 0.3333, 0.1471], ["Si", 0.6667, 0.6667, 0.1471], ["Si", 0.8333, 0.0, 0.1471], ["Si", 0.6667, 0.1667, 0.1471], ["Si", 0.8333, 0.5, 0.1471], ["Si", 0.0, 0.8333, 0.1471], ["Si", 0.0, 0.3333, 0.1471], ["C", 1.0, 0.5, 0.1592], ["C", 0.1667, 0.8333, 0.1592], ["C", 0.0, 0.0, 0.1592], ["C", 0.1667, 0.3333, 0.1592], ["C", 0.3333, 0.6667, 0.1592], ["C", 0.3333, 0.1667, 0.1592], ["C", 0.5, 0.5, 0.1592], ["C", 0.6667, 0.8333, 0.1592], ["C", 0.5, 1.0, 0.1592], ["C", 0.6667, 0.3333, 0.1592], ["C", 0.8333, 0.6667, 0.1592], ["C", 0.8333, 0.1667, 0.1592], ["Si", 1.0, 0.5, 0.1961], ["Si", 0.1667, 0.8333, 0.1961], ["Si", 0.0, 0.0, 0.1961], ["Si", 0.1667, 0.3333, 0.1961], ["Si", 0.3333, 0.6667, 0.1961], ["Si", 0.3333, 0.1667, 0.1961], ["Si", 0.5, 0.5, 0.1961], ["Si", 0.6667, 0.8333, 0.1961], ["Si", 0.5, 1.0, 0.1961], ["Si", 0.6667, 0.3333, 0.1961], ["Si", 0.8333, 0.6667, 0.1961], ["Si", 0.8333, 0.1667, 0.1961], ["C", 0.1667, 0.6667, 0.2084], ["C", 0.3333, 0.0, 0.2084], ["C", 0.1667, 0.1667, 0.2084], ["C", 0.3333, 0.5, 0.2084], ["C", 0.5, 0.8333, 0.2084], ["C", 0.5, 0.3333, 0.2084], ["C", 0.6667, 0.6667, 0.2084], ["C", 0.8333, 0.0, 0.2084], ["C", 0.6667, 0.1667, 0.2084], ["C", 0.8333, 0.5, 0.2084], ["C", 0.0, 0.8333, 0.2084], ["C", 0.0, 0.3333, 0.2084], ["H", 0.1667, 0.6667, 0.2292], ["H", 0.3333, 0.0, 0.2292], ["H", 0.1667, 0.1667, 0.2292], ["H", 0.3333, 0.5, 0.2292], ["H", 0.5, 0.8333, 0.2292], ["H", 0.5, 0.3333, 0.2292], ["H", 0.6667, 0.6667, 0.2292], ["H", 0.8333, 0.0, 0.2292], ["H", 0.6667, 0.1667, 0.2292], ["H", 0.8333, 0.5, 0.2292], ["H", 0.0, 0.8333, 0.2292], ["H", 0.0, 0.3333, 0.2292], ["Sr", 0.1507, 0.9183, 0.7672], ["Sr", 0.7986, 0.0479, 0.82], ["Sr", 0.7369, 0.7617, 0.7635], ["O", 0.6917, 0.3504, 0.9675], ["Sr", 0.3608, 0.8612, 0.6556], ["O", 0.6558, 0.8389, 0.5677], ["O", 0.981, 0.9718, 0.6318], ["O", 0.0394, 0.4111, 0.7328], ["O", 0.8593, 0.4606, 0.6813], ["Sr", 0.1305, 0.9568, 0.9354], ["O", 0.3546, 0.9054, 0.7386], ["O", 0.9174, 0.7249, 0.739], ["O", 0.5054, 0.5072, 0.5674], ["O", 0.5464, 0.0627, 0.8494], ["Sr", 0.2763, 0.4256, 0.717], ["Sr", 0.2818, 0.3954, 0.9432], ["Sr", 0.8581, 0.4955, 0.769], ["Sr", 0.5186, 0.3243, 0.5908], ["O", 0.3704, 0.1007, 0.7929], ["O", 0.9989, 0.223, 0.8483], ["O", 0.9988, 0.9993, 0.5669], ["Sr", 0.762, 0.9632, 0.6541], ["O", 0.6271, 0.3021, 0.7388], ["Sr", 0.3721, 0.1051, 0.71], ["Sr", 0.6579, 0.2489, 0.6544], ["O", 0.775, 0.9963, 0.7371], ["O", 0.5014, 0.5005, 0.9672], ["O", 0.9182, 0.7892, 0.9077], ["O", 0.3087, 0.6446, 0.6872], ["Sr", 0.8377, 0.2639, 0.8771], ["O", 0.5368, 0.8036, 0.6314], ["Sr", 0.4636, 0.5528, 0.8252], ["Sr", 0.8287, 0.8136, 0.5923], ["O", 0.0054, 0.0115, 0.9681], ["O", 0.1026, 0.6732, 0.6266], ["Sr", 0.3834, 0.7941, 0.9377], ["Sr", 0.4419, 0.3619, 0.7675], ["O", 0.7512, 0.7585, 0.6805], ["O", 0.353, 0.9768, 0.9123], ["O", 0.6687, 0.5353, 0.7943], ["O", 0.874, 0.2277, 0.969], ["Sr", 0.6812, 0.6745, 0.9346], ["Sr", 0.6544, 0.0333, 0.5946], ["O", 0.8024, 0.2553, 0.7929], ["Sr", 0.0364, 0.192, 0.598], ["O", 0.0105, 0.4688, 0.9068], ["Sr", 0.0527, 0.4513, 0.65], ["Sr", 0.5608, 0.0973, 0.7674], ["Sr", 0.2519, 0.1798, 0.651], ["O", 0.1619, 0.906, 0.6842], ["O", 0.5803, 0.0446, 0.6838], ["Sr", 0.5092, 0.1749, 0.9404], ["Sr", 0.1217, 0.6707, 0.7142], ["O", 0.2909, 0.668, 0.5651], ["Sr", 0.9669, 0.7585, 0.6545], ["Sr", 0.0136, 0.6655, 0.8805], ["O", 0.8429, 0.6603, 0.967], ["Sr", 0.884, 0.7375, 0.8225], ["O", 0.4275, 0.3531, 0.6845], ["Sr", 0.0554, 0.4554, 0.8197], ["Sr", 0.2728, 0.9608, 0.5935], ["O", 0.9525, 0.9693, 0.7936], ["Sr", 0.3843, 0.5877, 0.5951], ["Sr", 0.223, 0.4352, 0.8815], ["O", 0.4161, 0.6037, 0.9122], ["O", 0.5061, 0.0013, 0.9674], ["Sr", 0.0137, 0.2003, 0.7629], ["O", 0.2752, 0.6009, 0.9692], ["O", 0.1314, 0.8016, 0.5635], ["O", 0.1659, 0.8031, 0.9672], ["O", 0.2856, 0.6288, 0.8454], ["O", 0.182, 0.1478, 0.7348], ["Sr", 0.0139, 0.5713, 0.582], ["O", 0.1295, 0.9112, 0.8509], ["O", 0.8619, 0.473, 0.8491], ["Sr", 0.9609, 0.9311, 0.7114], ["O", 0.7549, 0.0194, 0.8963], ["O", 0.5169, 0.5849, 0.7371], ["O", 0.4086, 0.3243, 0.8472], ["O", 0.8404, 0.211, 0.6337], ["Sr", 0.863, 0.0619, 0.9385], ["Sr", 0.6752, 0.526, 0.7069], ["O", 0.1333, 0.1853, 0.9112], ["O", 0.838, 0.6467, 0.566], ["Sr", 0.2826, 0.8482, 0.8236], ["O", 0.0641, 0.6925, 0.7972], ["O", 0.4782, 0.0044, 0.5665], ["O", 0.6694, 0.842, 0.9654], ["O", 0.3226, 0.1628, 0.5669], ["O", 0.2501, 0.3972, 0.6333], ["O", 0.1749, 0.3632, 0.5671], ["Sr", 0.9613, 0.9987, 0.8794], ["Sr", 0.5461, 0.8476, 0.872], ["O", 0.2421, 0.3643, 0.7929], ["Sr", 0.4616, 0.5814, 0.6602], ["Sr", 0.8032, 0.2567, 0.7135], ["Sr", 0.3572, 0.0939, 0.8723], ["O", 0.8506, 0.1746, 0.567], ["O", 0.3265, 0.1738, 0.9668], ["Sr", 0.528, 0.8388, 0.7165], ["Sr", 0.9453, 0.5105, 0.9494], ["Sr", 0.6259, 0.3111, 0.8265], ["Sr", 0.1931, 0.1647, 0.8205], ["O", 0.4282, 0.1288, 0.6295], ["O", 0.6839, 0.8007, 0.8385], ["O", 0.7018, 0.3396, 0.5664]]}, "structure_after_r2scan": {"lattice_angstrom": [[9.228, 5.328, 0.0], [-9.228, 5.328, 0.0], [0.0, 0.0, 51.361]], "sites_fractional": [["Si", 0.9974, 0.4977, 0.5233], ["Si", 0.1587, 0.8323, 0.5328], ["Si", 0.9996, 0.0017, 0.5343], ["Si", 0.1713, 0.3434, 0.5349], ["Si", 0.3283, 0.6681, 0.5336], ["Si", 0.3295, 0.1678, 0.5352], ["Si", 0.502, 0.5044, 0.5349], ["Si", 0.6635, 0.8358, 0.5353], ["Si", 0.4934, 0.9984, 0.5346], ["Si", 0.6695, 0.3283, 0.5354], ["Si", 0.8337, 0.665, 0.5347], ["Si", 0.836, 0.1666, 0.5346], ["C", 0.1634, 0.6673, 0.5199], ["C", 0.3287, 0.0002, 0.5218], ["C", 0.1659, 0.1714, 0.5223], ["C", 0.336, 0.5046, 0.5215], ["C", 0.4968, 0.8337, 0.522], ["C", 0.5017, 0.3341, 0.5232], ["C", 0.6683, 0.6694, 0.5225], ["C", 0.832, 0.9998, 0.5219], ["C", 0.6661, 0.1634, 0.5222], ["C", 0.8299, 0.4978, 0.521], ["C", 0.9956, 0.8335, 0.521], ["C", 0.0005, 0.3324, 0.5207], ["Si", 0.1673, 0.6677, 0.4832], ["Si", 0.3324, 0.0006, 0.4851], ["Si", 0.1671, 0.1677, 0.4854], ["Si", 0.3347, 0.5007, 0.485], ["Si", 0.5002, 0.8333, 0.4852], ["Si", 0.4999, 0.3328, 0.4857], ["Si", 0.6673, 0.6681, 0.4855], ["Si", 0.8323, 0.9991, 0.4852], ["Si", 0.6658, 0.165, 0.4853], ["Si", 0.8313, 0.4996, 0.4836], ["Si", 0.9987, 0.834, 0.4848], ["Si", 0.0001, 0.3315, 0.4836], ["C", 0.1667, 0.5, 0.4724], ["C", 0.3333, 0.8333, 0.4724], ["C", 0.1667, 1.0, 0.4724], ["C", 0.3333, 0.3333, 0.4724], ["C", 0.5, 0.6667, 0.4724], ["C", 0.5, 0.1667, 0.4724], ["C", 0.6667, 0.5, 0.4724], ["C", 0.8333, 0.8333, 0.4724], ["C", 0.6667, 1.0, 0.4724], ["C", 0.8333, 0.3333, 0.4724], ["C", 0.0, 0.6667, 0.4724], ["C", 0.0, 0.1667, 0.4724], ["Si", 0.1667, 0.5, 0.4355], ["Si", 0.3333, 0.8333, 0.4355], ["Si", 0.1667, 1.0, 0.4355], ["Si", 0.3333, 0.3333, 0.4355], ["Si", 0.5, 0.6667, 0.4355], ["Si", 0.5, 0.1667, 0.4355], ["Si", 0.6667, 0.5, 0.4355], ["Si", 0.8333, 0.8333, 0.4355], ["Si", 0.6667, 1.0, 0.4355], ["Si", 0.8333, 0.3333, 0.4355], ["Si", 0.0, 0.6667, 0.4355], ["Si", 0.0, 0.1667, 0.4355], ["C", 0.1667, 0.6667, 0.4232], ["C", 0.3333, 0.0, 0.4232], ["C", 0.1667, 0.1667, 0.4232], ["C", 0.3333, 0.5, 0.4232], ["C", 0.5, 0.8333, 0.4232], ["C", 0.5, 0.3333, 0.4232], ["C", 0.6667, 0.6667, 0.4232], ["C", 0.8333, 0.0, 0.4232], ["C", 0.6667, 0.1667, 0.4232], ["C", 0.8333, 0.5, 0.4232], ["C", 0.0, 0.8333, 0.4232], ["C", 0.0, 0.3333, 0.4232], ["Si", 0.1667, 0.6667, 0.3865], ["Si", 0.3333, 0.0, 0.3865], ["Si", 0.1667, 0.1667, 0.3865], ["Si", 0.3333, 0.5, 0.3865], ["Si", 0.5, 0.8333, 0.3865], ["Si", 0.5, 0.3333, 0.3865], ["Si", 0.6667, 0.6667, 0.3865], ["Si", 0.8333, 0.0, 0.3865], ["Si", 0.6667, 0.1667, 0.3865], ["Si", 0.8333, 0.5, 0.3865], ["Si", 0.0, 0.8333, 0.3865], ["Si", 0.0, 0.3333, 0.3865], ["C", 1.0, 0.5, 0.3743], ["C", 0.1667, 0.8333, 0.3743], ["C", 0.0, 0.0, 0.3743], ["C", 0.1667, 0.3333, 0.3743], ["C", 0.3333, 0.6667, 0.3743], ["C", 0.3333, 0.1667, 0.3743], ["C", 0.5, 0.5, 0.3743], ["C", 0.6667, 0.8333, 0.3743], ["C", 0.5, 1.0, 0.3743], ["C", 0.6667, 0.3333, 0.3743], ["C", 0.8333, 0.6667, 0.3743], ["C", 0.8333, 0.1667, 0.3743], ["Si", 1.0, 0.5, 0.3375], ["Si", 0.1667, 0.8333, 0.3375], ["Si", 0.0, 0.0, 0.3375], ["Si", 0.1667, 0.3333, 0.3375], ["Si", 0.3333, 0.6667, 0.3375], ["Si", 0.3333, 0.1667, 0.3375], ["Si", 0.5, 0.5, 0.3375], ["Si", 0.6667, 0.8333, 0.3375], ["Si", 0.5, 1.0, 0.3375], ["Si", 0.6667, 0.3333, 0.3375], ["Si", 0.8333, 0.6667, 0.3375], ["Si", 0.8333, 0.1667, 0.3375], ["C", 0.1667, 0.6667, 0.3252], ["C", 0.3333, 0.0, 0.3252], ["C", 0.1667, 0.1667, 0.3252], ["C", 0.3333, 0.5, 0.3252], ["C", 0.5, 0.8333, 0.3252], ["C", 0.5, 0.3333, 0.3252], ["C", 0.6667, 0.6667, 0.3252], ["C", 0.8333, 0.0, 0.3252], ["C", 0.6667, 0.1667, 0.3252], ["C", 0.8333, 0.5, 0.3252], ["C", 0.0, 0.8333, 0.3252], ["C", 0.0, 0.3333, 0.3252], ["H", 0.1667, 0.6667, 0.3044], ["H", 0.3333, 0.0, 0.3044], ["H", 0.1667, 0.1667, 0.3044], ["H", 0.3333, 0.5, 0.3044], ["H", 0.5, 0.8333, 0.3044], ["H", 0.5, 0.3333, 0.3044], ["H", 0.6667, 0.6667, 0.3044], ["H", 0.8333, 0.0, 0.3044], ["H", 0.6667, 0.1667, 0.3044], ["H", 0.8333, 0.5, 0.3044], ["H", 0.0, 0.8333, 0.3044], ["H", 0.0, 0.3333, 0.3044], ["Si", 0.0018, 0.5021, 0.01], ["Si", 0.1676, 0.8306, 0.9981], ["Si", 0.9963, 0.9999, 0.9982], ["Si", 0.1695, 0.3323, 0.0082], ["Si", 0.321, 0.6504, 0.9988], ["Si", 0.3344, 0.1662, 0.9981], ["Si", 0.5054, 0.4977, 0.9985], ["Si", 0.6623, 0.8294, 0.9973], ["Si", 0.5013, 0.9972, 0.9982], ["Si", 0.6668, 0.331, 0.9987], ["Si", 0.8368, 0.6695, 0.998], ["Si", 0.836, 0.1735, 0.9989], ["C", 0.1681, 0.6675, 0.0135], ["C", 0.3339, 0.999, 0.0109], ["C", 0.1658, 0.1637, 0.012], ["C", 0.3376, 0.4974, 0.0129], ["C", 0.4931, 0.8247, 0.0103], ["C", 0.5009, 0.3312, 0.0116], ["C", 0.6689, 0.6668, 0.0111], ["C", 0.8302, 0.0008, 0.0107], ["C", 0.6673, 0.1657, 0.0117], ["C", 0.833, 0.4995, 0.0123], ["C", 0.0022, 0.8351, 0.011], ["C", 0.0025, 0.334, 0.0141], ["Si", 0.1683, 0.6689, 0.0501], ["Si", 0.3338, 0.0003, 0.0479], ["Si", 0.167, 0.1653, 0.0495], ["Si", 0.3358, 0.5005, 0.0498], ["Si", 0.4987, 0.8316, 0.0477], ["Si", 0.5003, 0.3322, 0.0482], ["Si", 0.6676, 0.6673, 0.048], ["Si", 0.8311, 0.9988, 0.0479], ["Si", 0.6655, 0.1652, 0.0483], ["Si", 0.832, 0.5003, 0.0496], ["Si", 0.9999, 0.8341, 0.0479], ["Si", 0.9994, 0.3321, 0.0511], ["C", 0.1667, 0.5, 0.0612], ["C", 0.3333, 0.8333, 0.0612], ["C", 0.1667, 1.0, 0.0612], ["C", 0.3333, 0.3333, 0.0612], ["C", 0.5, 0.6667, 0.0612], ["C", 0.5, 0.1667, 0.0612], ["C", 0.6667, 0.5, 0.0612], ["C", 0.8333, 0.8333, 0.0612], ["C", 0.6667, 1.0, 0.0612], ["C", 0.8333, 0.3333, 0.0612], ["C", 0.0, 0.6667, 0.0612], ["C", 0.0, 0.1667, 0.0612], ["Si", 0.1667, 0.5, 0.098], ["Si", 0.3333, 0.8333, 0.098], ["Si", 0.1667, 1.0, 0.098], ["Si", 0.3333, 0.3333, 0.098], ["Si", 0.5, 0.6667, 0.098], ["Si", 0.5, 0.1667, 0.098], ["Si", 0.6667, 0.5, 0.098], ["Si", 0.8333, 0.8333, 0.098], ["Si", 0.6667, 1.0, 0.098], ["Si", 0.8333, 0.3333, 0.098], ["Si", 0.0, 0.6667, 0.098], ["Si", 0.0, 0.1667, 0.098], ["C", 0.1667, 0.6667, 0.1103], ["C", 0.3333, 0.0, 0.1103], ["C", 0.1667, 0.1667, 0.1103], ["C", 0.3333, 0.5, 0.1103], ["C", 0.5, 0.8333, 0.1103], ["C", 0.5, 0.3333, 0.1103], ["C", 0.6667, 0.6667, 0.1103], ["C", 0.8333, 0.0, 0.1103], ["C", 0.6667, 0.1667, 0.1103], ["C", 0.8333, 0.5, 0.1103], ["C", 0.0, 0.8333, 0.1103], ["C", 0.0, 0.3333, 0.1103], ["Si", 0.1667, 0.6667, 0.1471], ["Si", 0.3333, 0.0, 0.1471], ["Si", 0.1667, 0.1667, 0.1471], ["Si", 0.3333, 0.5, 0.1471], ["Si", 0.5, 0.8333, 0.1471], ["Si", 0.5, 0.3333, 0.1471], ["Si", 0.6667, 0.6667, 0.1471], ["Si", 0.8333, 0.0, 0.1471], ["Si", 0.6667, 0.1667, 0.1471], ["Si", 0.8333, 0.5, 0.1471], ["Si", 0.0, 0.8333, 0.1471], ["Si", 0.0, 0.3333, 0.1471], ["C", 1.0, 0.5, 0.1592], ["C", 0.1667, 0.8333, 0.1592], ["C", 0.0, 0.0, 0.1592], ["C", 0.1667, 0.3333, 0.1592], ["C", 0.3333, 0.6667, 0.1592], ["C", 0.3333, 0.1667, 0.1592], ["C", 0.5, 0.5, 0.1592], ["C", 0.6667, 0.8333, 0.1592], ["C", 0.5, 1.0, 0.1592], ["C", 0.6667, 0.3333, 0.1592], ["C", 0.8333, 0.6667, 0.1592], ["C", 0.8333, 0.1667, 0.1592], ["Si", 1.0, 0.5, 0.1961], ["Si", 0.1667, 0.8333, 0.1961], ["Si", 0.0, 0.0, 0.1961], ["Si", 0.1667, 0.3333, 0.1961], ["Si", 0.3333, 0.6667, 0.1961], ["Si", 0.3333, 0.1667, 0.1961], ["Si", 0.5, 0.5, 0.1961], ["Si", 0.6667, 0.8333, 0.1961], ["Si", 0.5, 1.0, 0.1961], ["Si", 0.6667, 0.3333, 0.1961], ["Si", 0.8333, 0.6667, 0.1961], ["Si", 0.8333, 0.1667, 0.1961], ["C", 0.1667, 0.6667, 0.2084], ["C", 0.3333, 0.0, 0.2084], ["C", 0.1667, 0.1667, 0.2084], ["C", 0.3333, 0.5, 0.2084], ["C", 0.5, 0.8333, 0.2084], ["C", 0.5, 0.3333, 0.2084], ["C", 0.6667, 0.6667, 0.2084], ["C", 0.8333, 0.0, 0.2084], ["C", 0.6667, 0.1667, 0.2084], ["C", 0.8333, 0.5, 0.2084], ["C", 0.0, 0.8333, 0.2084], ["C", 0.0, 0.3333, 0.2084], ["H", 0.1667, 0.6667, 0.2292], ["H", 0.3333, 0.0, 0.2292], ["H", 0.1667, 0.1667, 0.2292], ["H", 0.3333, 0.5, 0.2292], ["H", 0.5, 0.8333, 0.2292], ["H", 0.5, 0.3333, 0.2292], ["H", 0.6667, 0.6667, 0.2292], ["H", 0.8333, 0.0, 0.2292], ["H", 0.6667, 0.1667, 0.2292], ["H", 0.8333, 0.5, 0.2292], ["H", 0.0, 0.8333, 0.2292], ["H", 0.0, 0.3333, 0.2292], ["Sr", 0.1896, 0.9261, 0.7655], ["Sr", 0.8485, 0.0843, 0.8175], ["Sr", 0.7791, 0.7921, 0.761], ["O", 0.6834, 0.3448, 0.9677], ["Sr", 0.3973, 0.8815, 0.6546], ["O", 0.6578, 0.8407, 0.5674], ["O", 0.017, 0.9876, 0.6299], ["O", 0.0781, 0.4124, 0.728], ["O", 0.9073, 0.483, 0.6814], ["Sr", 0.1296, 0.9536, 0.9368], ["O", 0.4053, 0.9401, 0.7397], ["O", 0.9543, 0.7384, 0.7365], ["O", 0.506, 0.5133, 0.5666], ["O", 0.5512, 0.0912, 0.8516], ["Sr", 0.3185, 0.4414, 0.7142], ["Sr", 0.2864, 0.3886, 0.9422], ["Sr", 0.8791, 0.514, 0.7704], ["Sr", 0.5193, 0.3385, 0.5909], ["O", 0.3974, 0.1171, 0.794], ["O", 0.03, 0.2555, 0.8485], ["O", 0.0018, 0.0, 0.5659], ["Sr", 0.8007, 0.9824, 0.6531], ["O", 0.6638, 0.3224, 0.7389], ["Sr", 0.4138, 0.1265, 0.7095], ["Sr", 0.6963, 0.2692, 0.6545], ["O", 0.8175, 0.0136, 0.7331], ["O", 0.4981, 0.4952, 0.9673], ["O", 0.9132, 0.819, 0.9081], ["O", 0.3397, 0.6576, 0.6854], ["Sr", 0.847, 0.2853, 0.8767], ["O", 0.5767, 0.8233, 0.6311], ["Sr", 0.4906, 0.5875, 0.8203], ["Sr", 0.8365, 0.8197, 0.5913], ["O", 0.0016, 0.0174, 0.9672], ["O", 0.146, 0.6898, 0.6256], ["Sr", 0.3817, 0.7867, 0.9381], ["Sr", 0.4856, 0.3917, 0.7649], ["O", 0.7967, 0.7712, 0.677], ["O", 0.3448, 0.9636, 0.9124], ["O", 0.6974, 0.5647, 0.7919], ["O", 0.8738, 0.2247, 0.9688], ["Sr", 0.6763, 0.6606, 0.9351], ["Sr", 0.6707, 0.0707, 0.5936], ["O", 0.8274, 0.2815, 0.7936], ["Sr", 0.0573, 0.1953, 0.5957], ["O", 0.9441, 0.4732, 0.9085], ["Sr", 0.0988, 0.4678, 0.6485], ["Sr", 0.5915, 0.1211, 0.7693], ["Sr", 0.2904, 0.1916, 0.6507], ["O", 0.2046, 0.9406, 0.6806], ["O", 0.6178, 0.0633, 0.6833], ["Sr", 0.5078, 0.1713, 0.94], ["Sr", 0.123, 0.6458, 0.7105], ["O", 0.2971, 0.6709, 0.5644], ["Sr", 0.0086, 0.7811, 0.6521], ["Sr", 0.9983, 0.6803, 0.8833], ["O", 0.8438, 0.6587, 0.967], ["Sr", 0.9122, 0.7648, 0.8216], ["O", 0.4758, 0.3713, 0.6828], ["Sr", 0.075, 0.4901, 0.822], ["Sr", 0.2844, 0.9665, 0.5931], ["O", 0.9897, 0.9972, 0.7907], ["Sr", 0.4274, 0.6348, 0.5941], ["Sr", 0.2839, 0.4302, 0.8757], ["O", 0.4229, 0.5945, 0.9128], ["O", 0.5116, 0.9996, 0.9668], ["Sr", 0.0666, 0.2218, 0.7599], ["O", 0.2691, 0.593, 0.9691], ["O", 0.1368, 0.8077, 0.5637], ["O", 0.1699, 0.8041, 0.9673], ["O", 0.3257, 0.6607, 0.8421], ["O", 0.2238, 0.1679, 0.7316], ["Sr", 0.0461, 0.5788, 0.5809], ["O", 0.1373, 0.9351, 0.8505], ["O", 0.8815, 0.5056, 0.8474], ["Sr", 0.0042, 0.9483, 0.7091], ["O", 0.7752, 0.0484, 0.8953], ["O", 0.5582, 0.6101, 0.7342], ["O", 0.4287, 0.3614, 0.8465], ["O", 0.8769, 0.2307, 0.6332], ["Sr", 0.8237, 0.0341, 0.9405], ["Sr", 0.7201, 0.5481, 0.7056], ["O", 0.2085, 0.2048, 0.9038], ["O", 0.8404, 0.6454, 0.5661], ["Sr", 0.3075, 0.8799, 0.8258], ["O", 0.0912, 0.7169, 0.797], ["O", 0.4804, 0.998, 0.5662], ["O", 0.6573, 0.8269, 0.9656], ["O", 0.3249, 0.1676, 0.5671], ["O", 0.3005, 0.4176, 0.6328], ["O", 0.1717, 0.3713, 0.5658], ["Sr", 0.9797, 0.0255, 0.8791], ["Sr", 0.5689, 0.8792, 0.869], ["O", 0.2859, 0.3824, 0.7888], ["Sr", 0.5034, 0.6017, 0.6592], ["Sr", 0.8297, 0.2541, 0.7142], ["Sr", 0.3495, 0.1104, 0.8766], ["O", 0.8614, 0.1789, 0.5658], ["O", 0.3242, 0.1688, 0.9666], ["Sr", 0.5535, 0.8549, 0.7165], ["Sr", 0.937, 0.4964, 0.9523], ["Sr", 0.6356, 0.3293, 0.8284], ["Sr", 0.229, 0.1853, 0.8178], ["O", 0.4663, 0.1391, 0.6285], ["O", 0.7126, 0.8387, 0.8349], ["O", 0.6911, 0.328, 0.5667]]}, "definitions": "The barrier for holes is the channel's valence edge less the insulator's, and that for electrons is the insulator's conduction edge less the channel's. By our own rule, the glass's valence edge passes over one filled level for every 20 anions, which in oxides usually puts it 0.2 to 0.7 eV under the highest, and with nitrogen can put it further. Its conduction edge passes over up to as many empty levels that are spread over fewer than ten atoms.", "notes_on_the_results": {"known_limit": "Against 12 measured cases on GaN and SiC, ten of this method's conduction edges were within about 0.8 eV, as often high as low. MgO's was about 3 eV too low, and that of an oxide of Al and Ti 1.5 eV too high. So a change in the barrier for electrons between insulators was no better than predicting none. "}, "run_times": ["r²SCAN and HSE06 on the channel's crystal (8 atoms): 8 s on 16 vCPUs (Intel Xeon).", "melt, quench and vibrations of the glass with PET-MAD, 6 runs (100 atoms): 852 to 1,405 s each on 4 vCPUs (AMD EPYC, Intel Xeon).", "r²SCAN relaxation of the glass in the DFT code, 6 runs (100 atoms): 129 to 1,080 s each on 16 vCPUs (AMD EPYC, Intel Xeon).", "levels of the glass in the DFT code, once with HSE06 and twice with dielectric-dependent PBE0, 6 runs (100 atoms): 289 to 394 s each on 16 vCPUs (AMD EPYC, Intel Xeon).", "melt and quench of the insulator on the channel with PET-MAD, 10 runs (274 atoms): 671 to 1,560 s each on 16 vCPUs (AMD EPYC, Intel Xeon).", "r²SCAN relaxation of the stack in the DFT code, 10 runs (370 atoms): 240 to 787 s each on 16 vCPUs (AMD EPYC, Intel Xeon)."]}